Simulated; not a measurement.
{"formula": "KFeCl4", "space_group": "Pnna", "property": "electric field gradients and quadrupole couplings", "method": {"name": "r²SCAN+U+rVV10 (U = 2.5 eV on Fe)", "program": "dft", "known_error": "In our tests on 74 crystals, none a known magnet or with a U, 83 quadrupole couplings lay typically 10% from the measured ones, but small ones can be far off, and in four salts with nearly degenerate d orbitals Fe's Mössbauer splittings were mostly 1.6 to 3 times too large."}, "notes": ["The gradients are for atoms at rest. Vzz is the tensor's principal value of largest size. A coupling is the size of eQVzz/h, for the isotope's tabulated quadrupole moment Q (Stone, IAEA, INDC(NDS)-0833, 2021). A site's number counts its element's sites in the structure's order.", "The gradients are those of the magnetic state, whose order, uneven filling of the orbitals or slight distortion can give a site a gradient or an asymmetry that the structure's symmetry forbids. Where it makes a site's atoms differ, the largest is given. An NQR line leaves out the hyperfine field of that order, which would split it.", "The remaining notes are on the crystal's structure and ground state.", "In our tests on five chlorides and bromides, the gap in r²SCAN with a U was up to 1.5 eV too narrow.", "r²SCAN+U+rVV10 can choose the wrong magnetic order, or give one to a crystal that really has none."], "structure": {"cell": {"a": 7.296, "b": 9.642, "c": 9.531}, "sites": [["K", "4d", 0.1787, 0.25, 0.25], ["Fe", "4c", 0.25, 0, 0.6838], ["Cl", "8e", 0.0086, 0.0455, 0.8165], ["Cl", "8e", 0.1674, 0.679, 0.9468]], "relaxed_in": "r²SCAN+U+rVV10 (U = 2.5 eV on Fe)", "starting_structure": "a calculated one from the Materials Cloud three-dimensional crystals database, as copied in the data set Massive Atomic Diversity"}, "values": {"sites": {"K": {"Vzz_1e21_V_per_m2": -0.33, "asymmetry": 0.63, "isotope": "39K", "quadrupole_coupling_size_MHz": 0.475, "highest_NQR_line_MHz": 0.253}, "Fe": {"Vzz_1e21_V_per_m2": -1.69, "asymmetry": 0.15}, "Cl1": {"Vzz_1e21_V_per_m2": 10.0, "asymmetry": 0.08, "Vzz_axis": "towards a neighbouring Fe", "isotope": "35Cl", "quadrupole_coupling_size_MHz": 19.8, "highest_NQR_line_MHz": 9.91}, "Cl2": {"Vzz_1e21_V_per_m2": 9.82, "asymmetry": 0.19, "Vzz_axis": "towards a neighbouring Fe", "isotope": "35Cl", "quadrupole_coupling_size_MHz": 19.4, "highest_NQR_line_MHz": 9.76}}}, "ground_state": {"method": "r²SCAN+U+rVV10", "program": "dft", "energy_above_hull_meV_per_atom": 0, "magnetic_order": "antiferromagnetic"}, "notes_on_the_results": {"notes": ["By Löwdin's projections, Cl1's p orbital along the axis of Vzz holds 1.75 electrons, and the two across it 1.91 each on average; Cl2's p orbital along the axis of Vzz holds 1.75 electrons, and the two across it 1.92 each on average. These counts move charge from anions to cations, so they compare only between sites with like neighbours, and to about 0.03 electron. In our tests an imbalance of under 0.2 electron followed the gradient poorly.", "The remaining notes are on the crystal's structure and ground state.", "The crystal's relaxation began in space group P2_1/c with 24 atoms in the primitive cell, and ended within 0.03 Å of the higher symmetry of space group Pnna."]}, "run_times": {"this_property": ["r²SCAN+U+rVV10 single point with electric field gradients (24 atoms, 54 k-points, spin-polarised): 73 s on 16 vCPUs (AMD EPYC).", "r²SCAN+U+rVV10 single point (24 atoms, 54 k-points, spin-polarised): 89 s on 16 vCPUs (AMD EPYC).", "Together these used 43 vCPU-minutes."]}}